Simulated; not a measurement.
{"formula": "Bi6AuO12", "space_group": "R-3", "property": "relaxed structure and formation energy", "method": {"name": "r²SCAN", "program": "dft", "known_error": "On oxides and halides in our tests, it missed measured formation enthalpies by 0.07 eV per atom and volumes by 1% on average. Its competing phases and elements may have used any of our builds. Put on one zero, their energies agreed within 0.13 meV per atom in nine of ten, but about one magnetic run in fifty ended in another state."}, "notes": ["A learned potential took the relaxation's first steps, and DFT finished it. No distortion of lower symmetry was looked for, except any that an order of spins or orbitals brings, so the crystal may be unstable against one.", "The hull is built from a list of measured and predicted phases of these elements, in the same method. Most of those were relaxed by a learned potential and then loosely by DFT, which in a few left the potential's cell as it was.", "In our tests the cohesive energies of 22 transition metals missed by 0.4 eV per atom on average, and a compound carries its elements' errors in proportion.", "Without spin–orbit coupling, which lowers free atoms of Tl, Pb, Bi and Po, the cohesive energy is too high.", "The states at the Fermi level are averaged over about 0.1 eV.", "A label such as O1 counts that element's sites, in the structure's order.", "The formation energy is relative to rhombohedral Bi, fcc Au and O₂ molecules.", "Our list of phases has no other structure of this formula, so none was compared.", "Without a U, r²SCAN can turn an insulating oxide or halide with moments into a metal.", "r²SCAN can give a metal moments that are too large, or that the real one lacks, and can choose the wrong order."], "values": {"formation_energy_eV_per_atom": -0.969, "energy_above_hull_meV_per_atom": 103, "cohesive_energy_eV_per_atom": 3.66, "band_gap_eV": 0.0, "states_at_fermi_level_per_eV_per_atom": 0.47, "unenhanced_sommerfeld_coefficient_mJ_per_K2_per_mol_of_atoms": 1.1, "density_g_per_cm3": 9.51, "volume_Å3_per_atom": 15.09, "magnetic_order": "ferromagnetic", "kind_of_order_is_decided_in_this_method": true, "net_moment_μB_per_formula_unit": 0.98, "formation_energy_with_spin_orbit_eV_per_atom": -0.83, "band_gap_with_spin_orbit_eV": 0.0, "states_at_fermi_level_with_spin_orbit_per_eV_per_atom": 0.49, "dimensions_of_bonding": 3, "is_polar": false, "nearest_neighbours_Å": {"Au–O": 2.03, "Bi–O": 2.18}, "neighbours": {"Bi": "7 O (3 at 2.18 to 2.22 and 4 at 2.56 to 2.75 Å)", "Au": "6 O at 2.03 Å [AuO₆ octahedron, angles 86 to 94°]", "O1": "4 Bi (2 at 2.18 to 2.21 and 2 at 2.56 to 2.58 Å, the nearest two 131° apart)", "O2": "1 Au at 2.03 Å and 3 Bi (1 at 2.22, 1 at 2.69 and 1 at 2.75 Å)"}, "shortest_distances_of_other_pairs_Å": {"Bi–Bi": 3.77, "Bi–Au": 3.83}, "lowest_mixture_of_other_formulas": [{"formula": "Bi4Au2O9", "space_group": "Pbca", "share_of_atoms": 0.395, "formation_energy_eV_per_atom": -0.959, "structure_is_from": "the Materials Project"}, {"formula": "BiO2", "space_group": "C2/c", "share_of_atoms": 0.316, "formation_energy_eV_per_atom": -1.1, "structure_is_from": "the Materials Project"}, {"formula": "Bi4O7", "space_group": "P-1", "share_of_atoms": 0.289, "formation_energy_eV_per_atom": -1.197, "structure_is_from": "the Materials Project"}], "energy_above_that_mixture_meV_per_atom": 103}, "structure": {"cell": {"a": 10.279, "c": 9.402}, "sites": [["Bi", "18f", 0.0487, 0.2449, 0.6586], ["Au", "3a", 0, 0, 0], ["O", "18f", 0.0392, 0.2058, 0.3895], ["O", "18f", 0.0471, 0.1855, 0.8856]], "relaxed_in": "r²SCAN", "before_relaxation": {"source": "a calculated one from the Alexandria database", "space_group": "R-3", "cell": {"a": 10.296, "c": 9.551}, "sites": [["Bi", "18f", 0.0485, 0.2524, 0.6537], ["Au", "3a", 0, 0, 0], ["O", "18f", 0.039, 0.2145, 0.395], ["O", "18f", 0.0417, 0.1902, 0.8881]]}}, "notes_on_the_results": {"notes": ["The values with spin–orbit coupling rest on a further run, with no atom moved and the spins started along c. All the others leave it out. In our tests on four compounds of Pb, formation energies lay 0.12 eV per atom below measured enthalpies on average without the coupling, and 0.03 below with it. The coupling's change in the states at the Fermi level is only rough, above all near a band's edge, since its tetrahedra aren't corrected for the bands' curvature.", "Through its 7 O, Bi shares edges with 8 Bi and 1 Au, and corners with 2 Bi and 1 Au. Through its 6 O, Au shares edges with 6 Bi, and corners with 6 Bi.", "Its Fermi level lies about 0.1 eV below a gap of about 1.1 eV, with 1 hole between them for every 19 atoms."]}, "run_times": {"relaxation_and_ground_state": ["The learned potential PET-MAD, first guess at the structure, which DFT may not use (19 atoms): 16 s on 4 vCPUs (AMD EPYC).", "r²SCAN single point, 2 runs (19 atoms): 16 s (81 k-points, light settings) and 44 s (54 k-points, spin-polarised) on 4 vCPUs (Intel Xeon).", "r²SCAN single point, 8 runs: from 6 s (19 atoms, 81 k-points, spin-polarised, light settings) to 36 s (19 atoms, 325 k-points, spin-polarised) on 16 vCPUs, summing to 2.0 min.", "r²SCAN relaxation (19 atoms, 162 k-points, spin-polarised, 8 steps): 41 s on 16 vCPUs (Intel Xeon).", "r²SCAN single point with band energies, 3 runs (19 atoms, 325 k-points, spin-polarised): from 20 s (bands at 47 k-points) to 71 s (bands at 138 k-points) on 16 vCPUs, summing to 1.9 min.", "r²SCAN single point with density of states (19 atoms, 81 k-points, 648-point k-mesh for the density of states, spin-polarised): 20 s on 16 vCPUs (Intel Xeon).", "r²SCAN+SOC single point with density of states (19 atoms, 81 k-points, 648-point k-mesh for the density of states): 69 s on 16 vCPUs (AMD EPYC).", "Together these used 1.7 vCPU-hours."]}}